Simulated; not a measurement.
{"formula": "Sr4Se3S", "space_group": "P4/mmm", "property": "point defect", "of": {"defect": "La on Sr's site", "site": ["Sr", "1a", 0, 0, 0]}, "method": {"name": "r²SCAN+rVV10 supercell at one k-point, searched from several starting structures in PBEsol, corrected for its size, and set against HSE06's band edges", "program": "VASP 6.6.1, with our DFT code for the band edges and the permittivity, and pydefect 0.10.1 for the correction"}, "notes": ["Charges from +1 to −3 were calculated, in a supercell of 48 atoms whose images lie 9.8 Å apart. There, at one mean-value k-point, away from Γ, VASP relaxed 20 defect structures with PBEsol, and then, with r²SCAN+rVV10, the best at each charge that the defect held. A relaxation stops, often at its first step in the second functional, once it is predicted to gain under 4 meV more in the first or 8 meV in the second, and that gain is counted. One that runs out of steps may have up to 50 meV left. The size correction (after Kumagai and Oba) uses a static permittivity of 10.3 to 10.5 by axis. Of three sites it is on the one that is lowest at a charge of +1, by 0.02 and 0.03 eV in PBEsol. Its other charges were started only there, and on another site its levels may differ.", "The remaining notes are on the crystal's structure and ground state.", "The gap in r²SCAN+rVV10 is typically 20 to 30% too narrow, by our tests."], "caution": "Some of these results are doubtful; see the notes after them.", "values": {"host_band_gap_eV": 3.1, "stable_charges": [1, 0], "further_charges_may_be_stable": true, "transition_levels": [{"charges": "+1/0", "above_valence_band_eV": null, "below_conduction_band_eV": null}], "formation_energy_with_fermi_level_at_valence_band_top_eV": {"+1": -2.28, "0": null}, "formation_energy_with_fermi_level_in_mid_gap_eV": -0.73, "growth_for_these_energies": {"favours_the_defect": "most", "chemical_potentials_from_elements_at_0_K_eV": {"La": 0.0, "Sr": -0.05}, "in_equilibrium_with": ["the phases into which the crystal would decompose, in its place", "solid SrS from the Materials Project", "solid LaS from the Materials Project"]}, "unpaired_electrons": {"+1": 0, "0": 1}}, "structure": {"cell": {"a": 4.377, "c": 12.371}, "sites": [["Sr", "1a", 0, 0, 0], ["Sr", "1b", 0, 0, 0.5], ["Sr", "2h", 0.5, 0.5, 0.2549], ["Se", "1c", 0.5, 0.5, 0], ["Se", "2g", 0, 0, 0.2516], ["S", "1d", 0.5, 0.5, 0.5]], "relaxed_in": "r²SCAN+rVV10", "starting_structure": "a calculated one from the Open Quantum Materials Database"}, "ground_state": {"method": "r²SCAN+rVV10", "program": "our DFT code", "energy_above_hull_meV_per_atom": 8, "magnetic_order": "none"}, "notes_on_the_results": {"notes": ["Aligned by the mean electrostatic potential, HSE06's valence-band top lies 0.33 eV below r²SCAN+rVV10's, and its conduction-band bottom 0.19 eV above r²SCAN+rVV10's, whose gap is 2.58 eV with the supercell's settings. Unless it is said below, a deep level stays put while those edges move, so its depth changes by that edge's shift.", "It isn't known whether the defect can turn negative.", "At a charge of +1, it has 6 Se at 3.02 Å, where Sr had 6 Se at 3.10 Å. At a charge of 0 the defect has the localised electron. 47% of its orbital is on one La. The La's 6 bonds to Se, of 3.02 Å, lengthen by between 0.04 and 0.06 Å.", "These energies put the crystal 8 meV per atom above its competing phases of other formulas, which is within the functional's error, so it is taken as level with them, which narrows the chemical potentials' range or fixes them.", "The following capture's numbers are only for information, and aren't settled, since the energy of one of its two charges isn't. At a charge of 0 the defect can capture a hole from the valence-band top, which frees 2.82 eV. The atoms then move, by 1.6 amu^½ Å in mass-weighted distance, and give 0.29 eV to phonons, so the emission peaks at 2.54 eV. Of that relaxation, 0.19 eV is the correction for the cell's size, mostly for the ions' polarisation beyond it. The motion and its forces are only those within the cell. By the forces that set off that motion, the phonons' mean energy is 20 meV, and so the Huang–Rhys factor is 14. That makes the band 0.18 eV wide at half its height in the cold, and 0.29 eV at 300 K. The two states' parabolas cross 5.6 eV up, which is the classical barrier to capture without light. Any error in HSE06's gap passes into these energies.", "Where La has a partly filled d or f shell, its levels are less sure, since r²SCAN misplaces such a shell. At a charge of −1 the extra electrons spread widely from each of the search's usual starting structures that settled in PBEsol, whose conduction band lies too low. So four distorted starting structures were relaxed again at a k-point where that band lies 0.36 eV higher. None gave a settled structure with those electrons localised in the gap. A DX centre isn't ruled out.", "At a charge of 0 the electron settles on La, whose empty 4f levels r²SCAN puts too low, so that charge's energy and levels aren't settled.", "These numbers aren't settled, and are only for information. With the Fermi level at the valence-band top, the formation energy came out at 0.55 eV at a charge of 0. A localised carrier's energy is from an orbital of the distorted cell without it, and moves with its band edge from r²SCAN to HSE06. Counted from the valence-band top, the runs put the level (+1/0) at 2.82 eV.", "With the Fermi level less than 2.28 eV above the valence-band top its energy is below zero, so it would form until it had pushed the Fermi level back.", "Only the nearest neighbours are listed, so longer bonds may be left out. HSE06 often makes so wide a gap too narrow, by a few tenths of an eV or, in the widest, by over 2 eV, so levels may lie further from one edge or both than is given, and one just inside the true gap may be missed. The edges' error also passes into the formation energies of charged states, and of those with a shallow or localised carrier.", "Another form of this crystal is 4 meV per atom lower, so this one may be unstable to a distortion that this supercell can't hold."], "on_the_method": {"known_error": "Twenty donors' levels were 0.15 eV from measured ones on average, but the seven deeper than 0.1 eV were 0.4 off and the worst 1.4; formation energies were 0.5 eV off for Schottky and Frenkel pairs, nearly all in halides, and a like calculation of neutral oxygen vacancies was 0.8 eV off."}}, "run_times": {"this_property": ["Our DFT code, r²SCAN single point, 2 runs (8 atoms): 12 s (36 k-points) and 19 s (144 k-points) on 4 vCPUs (Intel Xeon).", "Our DFT code, r²SCAN single point with band energies, 3 runs (8 atoms): from 10 s (36 k-points, bands at 8 k-points) to 16 s (36 k-points, bands at 40 k-points) on 4 vCPUs (Intel Xeon), summing to 39 s.", "Our DFT code, HSE06 single point (8 atoms, 36 k-points): 24 s on 16 vCPUs (Intel Xeon).", "Our DFT code, r²SCAN DFPT Γ-point phonons, permittivity and Born charges with their ground state (8 atoms, 72 k-points, further k-points of its own for the field's response): 55 s on 16 vCPUs (Intel Xeon).", "pydefect, finite-size charge corrections, 27 runs: 2 to 4 s each on 4 vCPUs, summing to 62 s.", "Its runs, timed or not, include those on the perfect crystal, and any on an element, but not those behind its hull of competing phases."]}}